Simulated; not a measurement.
{"formula": "ZnInAlO4", "space_group": "Cmcm", "property": "lattice thermal conductivity", "of": {"temperature_K": 600}, "method": {"name": "the phonons' Boltzmann equation with three-phonon, four-phonon and isotope scattering, and wave-like tunnelling between branches, on forces from r²SCAN", "program": "The DFT code, phono3py 4.13 and FourPhonon 1.3, with our own scripts for the force constants", "known_error": "In our test of r²SCAN near 300 K on 44 crystals that are bonded in three dimensions, it lay typically 13% above single crystals' measured values and 50% above polycrystals', and one in ten was off by a factor of 2."}, "notes": ["The crystal is taken as perfectly ordered, and any mixing of its elements on one kind of site, as in a solid solution, would usually lower the conductivity, and greatly if their masses differ widely.", "The conductivity is a mean over directions, for the perfect lattice as it is at 0 K, whether or not that survives to this temperature.", "The force constants were fitted to the forces in 100 randomly displaced supercells, with Born charges found by perturbation theory with r²SCAN.", "The strongest bonds set the cubic forces' share, which says little of a loosely held atom.", "The carriers' medians are weighted by the heat that each mode carries, and that of the free path needn't be the product of the other two. These medians follow whichever modes still carry the heat, so more scattering can raise them.", "Branches are counted from the lowest at each wavevector.", "The phonons' mesh has 630 wavevectors, and a listed mode's share of the heat is that of all its equivalent wavevectors together. The modes nearest Γ also stand for the longer waves that the mesh misses, so their shares, and those of the lowest frequencies, depend on the mesh.", "Tunnelling between branches is in the conductivity, and is left out of the shares of the heat and of the medians. Tunnelling isn't calculated again for any figure in grains, with one isotope or without four-phonon scattering.", "The grains' walls are taken to scatter every phonon.", "Wavevectors q are in the reciprocal axes of the conventional cell.", "The remaining notes are on the crystal's structure and ground state.", "The gap of an oxide of Zn, Cd, In or tetravalent Sn in r²SCAN is often half the real one."], "values": {"conductivity_W_per_m_K": 7.8, "conductivity_by_axis_W_per_m_K": {"a": 6.8, "b": 7.4, "c": 9.3}, "isotopically_pure_conductivity_W_per_m_K": 7.9, "conductivity_in_100_nm_grains_W_per_m_K": 5.2, "lattice_thermal_diffusivity_mm2_per_s": 2.4, "isochoric_heat_capacity_MJ_per_m3_K": 3.3, "heat_carriers": {"median_free_path_nm": 49, "median_speed_km_per_s": 3.5, "median_lifetime_ps": 12, "percent_of_heat_capacity_that_carries_half_the_heat": 0.58}, "frequency_below_which_heat_is_carried_cm-1": {"50%": 66, "90%": 195}, "percent_of_heat_by_frequency_cm-1": {"0 to 50": 29, "50 to 100": 41, "100 to 150": 13, "150 to 200": 8, "200 to 250": 3, "250 to 300": 1, "300 to 350": 1, "over 350": 4}, "percent_of_heat_by_branch": {"1": 20, "2": 30, "3": 21, "4": 4, "5": 3, "6": 1, "7 to 42": 21}, "modes_that_carry_the_most_heat": [{"branch": 2, "at": "q = (0, 1/5, 0)", "equivalent_wavevectors": 2, "frequency_cm-1": 28, "speed_km_per_s": 3.6, "lifetime_ps": 110, "percent_of_heat": 3.2}, {"branch": 2, "at": "q = (0, 0, 1/7)", "equivalent_wavevectors": 2, "frequency_cm-1": 29, "speed_km_per_s": 3.8, "lifetime_ps": 100, "percent_of_heat": 3.2}, {"branch": 3, "at": "q = (0, 1/5, 0)", "equivalent_wavevectors": 2, "frequency_cm-1": 57, "speed_km_per_s": 7.4, "lifetime_ps": 24, "percent_of_heat": 2.9}, {"branch": 3, "at": "q = (1/9, 0, 0)", "equivalent_wavevectors": 2, "frequency_cm-1": 44, "speed_km_per_s": 6.7, "lifetime_ps": 35, "percent_of_heat": 2.7}, {"branch": 3, "at": "q = (0, 0, 1/7)", "equivalent_wavevectors": 2, "frequency_cm-1": 58, "speed_km_per_s": 7.5, "lifetime_ps": 21, "percent_of_heat": 2.6}, {"branch": 3, "at": "q = (1/9, 1/5, 0)", "equivalent_wavevectors": 4, "frequency_cm-1": 66, "speed_km_per_s": 6.4, "lifetime_ps": 17, "percent_of_heat": 2.4}, {"branch": 2, "at": "q = (0, 1/5, 1/7)", "equivalent_wavevectors": 4, "frequency_cm-1": 41, "speed_km_per_s": 3.7, "lifetime_ps": 46, "percent_of_heat": 2.3}, {"branch": 3, "at": "q = (0, 1/5, 1/7)", "equivalent_wavevectors": 4, "frequency_cm-1": 81, "speed_km_per_s": 7.2, "lifetime_ps": 12, "percent_of_heat": 2.3}], "heat_capacity_weighted_anharmonic_linewidth_percent_of_frequency": 3.4, "cubic_forces_at_classical_thermal_displacements_percent_of_harmonic": 23, "four_phonon_percent_of_heat_carrying_phonons_scattering": 13, "tunnelling_percent_of_conductivity": 7}, "structure": {"cell": {"a": 5.771, "b": 8.797, "c": 6.348}, "sites": [["Zn", "4c", 0, 0.3353, 0.25], ["In", "4a", 0, 0, 0], ["Al", "4c", 0, 0.6494, 0.25], ["O", "8f", 0, 0.2409, 0.5213], ["O", "8g", 0.2355, 0.5143, 0.25]], "relaxed_in": "r²SCAN", "starting_structure": "a calculated one from the Alexandria database"}, "ground_state": {"method": "r²SCAN", "program": "dft", "energy_above_hull_meV_per_atom": 92, "magnetic_order": "none"}, "notes_on_the_results": {"notes": ["The conductivity would be 16% higher without four-phonon scattering, and unchanged in the relaxation-time approximation.", "Our own correction for the longest sound waves, which phono3py's mesh samples poorly, gives 14% of the conductivity.", "A separate calculation of its harmonic spectrum, by frozen waves, found no imaginary mode at its own wavevectors."]}, "run_times": {"this_property": ["Drawing of randomly displaced supercells: 1 s on 4 vCPUs (AMD EPYC).", "r²SCAN single point, 60 runs: from 9 s (42 atoms, 6 k-points) to 53 s (70 atoms, 4 k-points) on 4 vCPUs, summing to 20 min.", "r²SCAN single point, 44 runs: from 6 s (56 atoms, 2×2×2 k-mesh) to 22 s (70 atoms, 2×2×2 k-mesh) on 16 vCPUs, summing to 7.7 min.", "r²SCAN DFPT permittivity and Born charges with their ground state (14 atoms, 90 k-points, 90-point k-mesh for the density and further k-points of its own for the field's response): 35 s on 4 vCPUs (AMD EPYC 9R45).", "phono3py and FourPhonon, phonon Boltzmann transport with three-phonon scattering and randomly sampled four-phonon processes, after a fit of force constants to given forces (14 atoms, 630 three-phonon q-points): 4.1 min on 16 vCPUs (AMD EPYC).", "Together these used 4.5 vCPU-hours."]}}